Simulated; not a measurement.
{"formula": "YMgNiPd", "space_group": "F-43m", "property": "plasma frequency and Fermi velocity", "method": {"name": "r²SCAN", "program": "The DFT code and BoltzTraP2 26.3.1", "known_error": "In our tests on 28 metals, its plasma frequencies missed the measured ones by 13% in the median and were mostly too high, most of all in the magnets Fe and FeSn, at 1.7 and 2.6 times the measured."}, "notes": ["BoltzTraP2 interpolated the bands from 104 irreducible k-points. The sums over the Fermi surface are at 300 K, without spin–orbit coupling. The plasma frequency is Drude's, unscreened. All electrons are taken to have one mean free path λ, which isn't calculated. Correlations that make electrons heavier are left out."], "structure": {"cell": {"a": 6.591}, "sites": [["Y", "4a", 0, 0, 0], ["Mg", "4b", 0.5, 0.5, 0.5], ["Ni", "4c", 0.25, 0.25, 0.25], ["Pd", "4d", 0.75, 0.75, 0.75]], "relaxed_in": "r²SCAN", "starting_structure": "a calculated one from the Alexandria database"}, "values": {"plasma_frequency_eV": 5.94, "rms_fermi_velocity_1e5_m_per_s": 6.39, "resistivity_times_mean_free_path_1e-16_ohm_m2": 9.28}, "ground_state": {"method": "r²SCAN", "program": "dft", "energy_above_hull_meV_per_atom": 114, "magnetic_order": "none"}, "notes_on_the_results": {"notes": ["On their own k-mesh, these sums have 0.59 states per eV and atom at the Fermi level."]}, "run_times": {"this_property": ["r²SCAN single point with band energies, 3 runs (4 atoms, 9×9×9 k-mesh): from 10 s (bands at 45 k-points) to 29 s (bands at 320 k-points) on 4 vCPUs (Intel Xeon), summing to 52 s.", "BoltzTraP2, band interpolation and Boltzmann transport, 2 runs (4 atoms, 4 bands): 9 s (104 irreducible k-points) and 11 s (45 irreducible k-points) on 4 vCPUs (Intel Xeon).", "Together these used 4.8 vCPU-minutes."]}}